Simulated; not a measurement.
{"formula": "Sr2Rh12Si7", "space_group": "P-6", "property": "plasma frequency and Fermi velocity", "method": {"name": "r²SCAN", "program": "The DFT code and BoltzTraP2 26.3.1", "known_error": "In our tests on 28 metals, its plasma frequencies missed the measured ones by 13% in the median and were mostly too high, most of all in the magnets Fe and FeSn, at 1.7 and 2.6 times the measured."}, "notes": ["BoltzTraP2 interpolated the bands from 234 irreducible k-points. The sums over the Fermi surface are at 300 K, without spin–orbit coupling. The plasma frequency is Drude's, unscreened. All electrons are taken to have one mean free path λ, which isn't calculated. Correlations that make electrons heavier are left out."], "structure": {"cell": {"a": 9.698, "c": 3.885}, "sites": [["Sr", "1a", 0, 0, 0], ["Sr", "1d", "1/3", "2/3", 0.5], ["Rh", "3j", 0.1047, 0.3969, 0], ["Rh", "3j", 0.3935, 0.2105, 0], ["Rh", "3k", 0.0513, 0.7705, 0.5], ["Rh", "3k", 0.5442, 0.1096, 0.5], ["Si", "1e", "2/3", "1/3", 0], ["Si", "3j", 0.0632, 0.6236, 0], ["Si", "3k", 0.275, 0.0412, 0.5]], "relaxed_in": "r²SCAN", "starting_structure": "a calculated one from the Alexandria database"}, "values": {"plasma_frequency_eV": 2.06, "rms_fermi_velocity_1e5_m_per_s": 2.28, "resistivity_times_mean_free_path_1e-16_ohm_m2": 28.8, "lowest_plasma_frequency_eV": 1.75, "highest_plasma_frequency_eV": 2.56, "resistivity_times_mean_free_path_along_best_axis_1e-16_ohm_m2": 17.6, "resistivity_times_mean_free_path_along_worst_axis_1e-16_ohm_m2": 42.3}, "ground_state": {"method": "r²SCAN", "program": "dft", "energy_above_hull_meV_per_atom": 0, "magnetic_order": "none"}, "notes_on_the_results": {"notes": ["The plasma frequency is 1.75 eV in the ab plane and 2.56 along c, with a root mean square of 2.06. On their own k-mesh, these sums have 0.47 states per eV and atom at the Fermi level.", "The resistivity times λ is 42.3 × 10⁻¹⁶ Ω m² in the ab plane and 17.6 along c, with a harmonic mean of 28.8."]}, "run_times": {"this_property": ["r²SCAN single point with band energies, 5 runs (21 atoms, 160 k-points): from 16 s (bands at 35 k-points) to 90 s (bands at 320 k-points) on 16 vCPUs (AMD EPYC), summing to 4.7 min.", "BoltzTraP2, band interpolation and Boltzmann transport, 3 runs (21 atoms, 8 bands): from 3 s (234 irreducible k-points) to 4 s (81 irreducible k-points) on 4 vCPUs (AMD EPYC), summing to 11 s.", "Together these used 76 vCPU-minutes."]}}